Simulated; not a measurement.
{"property": "capture of carriers at a defect's level", "host": "monoclinic HfO₂", "formula": "HfO2", "space_group": "P2_1/c", "defect": "C on a site of O next to Ta on a site of Hf", "symbol": "C_O–Ta_Hf", "level": "(+1/0)", "lies_on": "site 1 of O's 2 kinds (4 Hf at a mean 2.20 Å in the crystal)", "method": "Every value is calculated by DFT, and not measured, in our plane-wave PAW DFT code. Each is under its method's name: the screened hybrid HSE06; DD-r²SCAN, which is r²SCAN with a share of 1/ε∞ = 0.22 of unscreened exact exchange; the middle-range hybrid HISS; or plain r²SCAN, whose gap is too narrow. The cell has 144 sites, on r²SCAN's lattice, with one mean-value k-point and smooth cutoffs centred on 510 eV (HSE06 and HISS) and 540 eV (DD-r²SCAN and r²SCAN). Each charge's start came from a search of many sites, shapes and spins in r²SCAN and HSE06, on an earlier build. HSE06 relaxed those starts. To find two states that a downhill path joins, one charge's structure is then given the other charge and relaxed. Each method relaxed both states at those spins, and followed each along the line through the minima, with closed shells kept unpolarised. Lower electronic states were searched for at both minima's structures, and not at the other points. The points take a looser SCF tolerance than the default, which moved a test's energy by under 0.2 meV. Where the carrier leaves its orbital on the defect, the difference of the two curves is extended as a straight line. Levels have Kumagai and Oba's correction (Phys. Rev. B 89, 195205), and count from that method's own band edges. The ions beyond the cell are added, as a second vibration that a point charge displaces, to the relaxation energies, Huang–Rhys factors, light, barriers and cross-sections. Cross-sections follow Alkauskas, Yan and Van de Walle (Phys. Rev. B 90, 075202), on each method's anharmonic curves. All take HSE06's electron–phonon coupling with the bands within 26 meV of the edge, uncorrected for the cell's charge, and a point charge's Sommerfeld factor at HSE06's harmonic mean mass. That analysis is by our own code. There is no spin–orbit coupling, dispersion term, vibrational entropy or narrowing of the gap by vibrations.", "lab_check": {"result": "This kind missed most of the marks that were set before it was compared with measurements. Only its levels passed. The figures are HSE06's, mostly for Si, Ge and GaN, and no gate oxide or silicon nitride was checked.", "levels": "Passed in HSE06 and DD-r²SCAN, and missed in the other two. 55 of 57 were found, and missed by 0.13 eV on average (10% of the gap), and by up to 0.67. DD-r²SCAN's missed by 0.13, HISS's by 0.18 and r²SCAN's by 0.28. Differences within a host missed by 0.14 eV, which is 90% of their mean size, though those over 0.2 eV had the right sign in 93% of pairs. The only three in oxides (Ga₂O₃ and ZnO) were all about 0.4 eV too shallow (34 to 71% of their depth). HSE06's gaps of GaN and AlN are 8% too narrow, and the other hybrids' 5 to 16% too wide. Oxides' gaps may be further off.", "relaxation_energies": "Missed. 20 were too large by 0.17 eV on average (53% of the measured mean), as an offset and not a factor, and the other hybrids' were larger still. In GaN about 0.07 eV of that comes from how the measured ones are defined. Changes within a host were good to 28%, and those over 0.1 eV had the right sign in 96% of pairs. Ten phonon energies were 37% too low, largely as they leave out the ions beyond the cell.", "light": "Missed. All 16 energies were too low, by 0.45 eV on average (17%; DD-r²SCAN's missed by 12% and HISS's by 11%) and by up to 1.3 in ZnO, though changes over 0.2 eV within a host all had the right sign. Ten widths in GaN were within 11% on average, but their order was unreliable.", "cross_sections": "Missed badly. 30 of 44 got a value. The 16 that release under three times their relaxation energy were off by a median factor of 10, and by up to 10⁵. The other 14 were off by a median factor of about 6,000, and by up to 10¹⁰ or more, nearly all too low, as were all 7 at attractive centres.", "barriers": "Missed. The cross-sections' own had a value for only 11, which missed by 0.02 eV on average, or as much as their size. Of the 16 classical barriers on the curves, 8 were under 0.1 eV, and the rest were 0.12 to 2.3 eV. So a high barrier or a small cross-section here doesn't show that the real capture is slow."}, "known_error": "A random sample, of 69 levels of 25 defects, was repeated in HSE06 in a cell about twice as large, at one k-point. In gaps over 2 eV the levels moved by 0.3% of the gap on average, the relaxation energies by 1.5% of their mean and the barriers by 5% of theirs. In narrower gaps those were 1.3%, 7% and 27%, the last mostly in a few cases. Cross-sections typically moved under twofold, but at worst by over 10⁵ (in Ge). By the later, fuller set of those repeats, about one in nine distances between the minima, and one in seven Huang–Rhys factors, moved by 10% or more. Searching 26 crossings in all coordinates changed their barriers by about 20% of their mean, and lowered 5 by over 0.1 eV. In a small cell, VASP's HSE06 repeated 172 sums of the two relaxation energies to 0.3% of their mean in the wider gaps, and to 0.5% in the narrower. In one more it ended in another electronic state, and was 55% higher. A barrier that rests on an extended curve is rough. Searching 61 defects again, with three times the random moves, found a lower state at 7 of their 183 stable charges (4%).", "definitions": "Q is the mass-weighted distance along the straight line from the higher charge's minimum (x = 0) to the lower's (x = 1). A charge's relaxation energy is its energy at the other's structure above its own minimum. Its phonon energy is from the cell's curvature along Q about that minimum, and its Huang–Rhys factor counts the phonons in its relaxation. A barrier on the curves is the least classical energy at which the two states meet, with the carrier at its band's edge. Tunnelling or a crossing off the line can make a real activation energy far lower, and a repulsive centre's field adds to it. Marcus's is (released − λ)²/4λ, for the mean relaxation energy λ, where the two are within twofold. A capture is inverted if it releases more than the final charge's relaxation energy. Light's energies are vertical ones, between the level and that band's edge. They're given where they lie in the gap and both charges keep the carrier on the defect, and don't show that it glows. A width is at half height, for a Gaussian. It takes one vibration along the line for all those in the cell, and so is narrower than they would give wherever soft and stiff ones both take part. A cross-section is for direct capture by many phonons alone, into one final structure, and is the coefficient over √(3kT/m), with the density-of-states mass. It leaves out capture through excited or hydrogen-like states, other vibrations, Auger capture and light, so a real one can be far larger. The carrier is taken to be in its band, though many oxides trap holes by themselves. A host's atom between the sites, with an empty site beside it, has sometimes just swung aside by about 1 Å, with its bonds whole. A small v is a vacancy.", "notes_with_values_in_HSE06_unless_they_name_another_method": ["In this host HSE06 traps a hole with no defect, about 0.11 eV from its band's edge. So a defect binds one only by as much as its level is deeper than that.", "Some of these results are doubtful; see the notes after them."], "band_gap_eV": {"HSE06": 5.72, "DD-r²SCAN": 6.58, "HISS": 6.58, "r²SCAN": 4.59}, "level_above_valence_band_eV": {"HSE06": 2.74, "DD-r²SCAN": 3.02, "HISS": 3.25, "r²SCAN": 1.78}, "distance_between_the_minima_u½Å": {"HSE06": 4.95, "DD-r²SCAN": 4.9, "HISS": 4.88, "r²SCAN": 4.91}, "longest_move_of_an_atom_Å": {"HSE06": 0.52, "DD-r²SCAN": 0.52, "HISS": 0.51, "r²SCAN": 0.51}, "part_of_each_relaxation_energy_from_ions_beyond_the_cell_eV": 0.28, "states": [{"charge": 1, "net_spin_μB": 0, "structure_in_HSE06": "One C lies 0.44 Å from a 4-fold site of O, with 1 O at 1.56 Å, 1 Ta at 2.00 Å and 3 Hf at 2.25 to 2.37 Å. One Ta lies on a 7-fold site of Hf, with 6 O at 1.94 to 2.35 Å and 1 C at 2.00 Å. Those two atoms are 2.00 Å apart.", "relaxation_energy_eV": {"HSE06": 2.04, "DD-r²SCAN": 2.04, "HISS": 2.16, "r²SCAN": 1.71}, "phonon_energy_meV": {"HSE06": 43, "DD-r²SCAN": 43, "HISS": 45, "r²SCAN": 39}, "Huang_Rhys_factor": {"HSE06": 45.0, "DD-r²SCAN": 45.0, "HISS": 45.0, "r²SCAN": 40.0}}, {"charge": 0, "net_spin_μB": 1, "structure_in_HSE06": "One C lies on a 4-fold site of O, with 1 Ta at 2.04 Å, 3 Hf at 2.21 to 2.31 Å and 5 O at 2.42 to 2.76 Å. One Ta lies on a 7-fold site of Hf, with 6 O at 1.95 to 2.31 Å and 1 C at 2.04 Å. Those two atoms are 2.04 Å apart.", "relaxation_is_a_rough_one_from_an_extended_curve_in": "r²SCAN", "relaxation_energy_eV": {"HSE06": 2.99, "DD-r²SCAN": 3.2, "HISS": 3.15, "r²SCAN": 3.06}, "phonon_energy_meV": {"HSE06": 34, "DD-r²SCAN": 35, "HISS": 36, "r²SCAN": 33}, "Huang_Rhys_factor": {"HSE06": 83.0, "DD-r²SCAN": 86.0, "HISS": 83.0, "r²SCAN": 87.0}}], "electron_capture": {"reaction": "C_O–Ta_Hf(+1) + e⁻ → C_O–Ta_Hf(0)", "centre": "attractive", "energy_released_eV": {"HSE06": 2.98, "DD-r²SCAN": 3.56, "HISS": 3.32, "r²SCAN": 2.81}, "barrier_rests_on_an_extended_curve_in": "HSE06, DD-r²SCAN, HISS and r²SCAN", "barrier_on_the_curves_eV": {"HSE06": 0.01, "DD-r²SCAN": 0.0, "HISS": 0.0, "r²SCAN": 0.01}, "Marcus's_barrier_eV": {"HSE06": 0.02, "DD-r²SCAN": 0.08, "HISS": 0.04, "r²SCAN": 0.02}, "emitted_light_eV": {"DD-r²SCAN": 0.36, "HISS": 0.17}, "absorbed_light_that_frees_the_carrier_eV": {"HSE06": 5.02, "DD-r²SCAN": 5.6, "HISS": 5.48, "r²SCAN": 4.52}, "doubts_on_the_cross_section": "The coupling along the line is very weak, as it is where symmetry forbids it, so other vibrations, or a band just past the edge, may carry the capture. An attractive centre often captures much faster through its hydrogen-like states.", "direct_multiphonon_cross_section_at_300_K_cm²": {"HSE06": 6.9e-16, "DD-r²SCAN": 6.8e-16, "HISS": 7e-16, "r²SCAN": 6.1e-16}, "its_range_among_the_hybrids_in_decades": 0.0, "in_HSE06": {"coupling_eV_per_u½Å": 0.0013, "coupling_taken_at": "C_O–Ta_Hf(0)", "Sommerfeld_factor_at_300_K": 10.0, "coefficient_at_300_K_cm³_per_s": 6.4e-09, "cross_section_cm²": {"150 K": 1.5e-15, "450 K": 4.1e-16}, "its_activation_energy_near_300_K_eV": -0.03}}, "hole_capture": {"reaction": "C_O–Ta_Hf(0) + h⁺ → C_O–Ta_Hf(+1)", "centre": "neutral", "energy_released_eV": {"HSE06": 2.74, "DD-r²SCAN": 3.02, "HISS": 3.25, "r²SCAN": 1.78}, "barrier_on_the_curves_eV": {"DD-r²SCAN": "not found, as the level stops moving", "HISS": "not found, as the level stops moving", "r²SCAN": 0.0}, "Marcus's_barrier_eV": {"HSE06": 0.01, "DD-r²SCAN": 0.02, "HISS": 0.03, "r²SCAN": 0.04}, "emitted_light_eV": {"HSE06": 0.7, "DD-r²SCAN": 0.98, "HISS": 1.1, "r²SCAN": 0.07}, "its_width_at_0_K_eV": {"HSE06": 0.45, "DD-r²SCAN": 0.45, "HISS": 0.46}, "absorbed_light_that_frees_the_carrier_eV": {"DD-r²SCAN": 6.22, "HISS": 6.41}, "doubts_on_the_cross_section": "The coupling along the line is very weak, as it is where symmetry forbids it, so other vibrations, or a band just past the edge, may carry the capture. In HSE06 the curves cross close to the minimum at which the coupling was taken, where a coupling that is linear in the move vanishes, so the cross-section may be off tenfold or more, mostly by being too small.", "direct_multiphonon_cross_section_at_300_K_cm²": {"HSE06": 3.2e-20}, "in_HSE06": {"coupling_eV_per_u½Å": 0.0017, "coupling_taken_at": "C_O–Ta_Hf(0)", "Sommerfeld_factor_at_300_K": 1.0, "coefficient_at_300_K_cm³_per_s": 2.1e-13, "cross_section_cm²": {"150 K": 2e-20, "450 K": 5.9e-20}, "its_activation_energy_near_300_K_eV": 0.03}}, "agreement_between_methods": {"the_level_lies": {"in the gap's lower half": "HSE06, DD-r²SCAN, HISS and r²SCAN"}, "the_lower_barrier_on_the_curves_is": {"the electron's": "HSE06", "neither, within 0.05 eV or both too high": "r²SCAN"}, "the_electron's_capture_is": {"not inverted": "HSE06 and r²SCAN", "inverted": "DD-r²SCAN and HISS"}, "the_hole's_capture_is": {"inverted": "HSE06, DD-r²SCAN, HISS and r²SCAN"}, "range_of_λ_among_the_hybrids_as_percent_of_its_mean": 5}, "atoms_in_HSE06": {"orbital_that_takes_the_carrier": "By Löwdin's projections at x = 0.4 and one k-point, which can make like atoms differ, it has 40% on C1 (mostly p), 19% on O1 (mostly p), 11% on Hf3 (mostly d) and 5% on Ta1 (mostly d), and 2% on the half of the atoms that is furthest from the defect.", "bonds_and_near_distances_that_change_most_Å_from_+1_to_0": ["O1–C1 1.561 → 2.418", "Hf4–O1 2.603 → 2.072", "Hf2–O1 2.999 → 3.514", "Hf3–C1 2.370 → 2.207", "Hf1–O9 2.087 → 2.214", "O10–Hf4 2.062 → 2.147"], "columns": "atom | place at x = 0, in Å from the defect's middle | move to x = 1, in Å | moments at x = 0 and 1, in μB | Bader charges likewise", "nearest_atoms": ["C1 | 0.58 0.52 -0.62 | 0.35 0.02 0.14 | 0.00 0.52 | -1.06 -1.51", "Ta1 | -0.58 -0.52 0.62 | 0.03 0.07 -0.14 | 0.00 0.03 | 2.87 2.89", "O1 | -0.76 0.14 -1.33 | -0.52 0.03 -0.07 | 0.00 0.09 | -1.16 -1.31", "O2 | -1.77 0.91 1.19 | 0.02 0.04 -0.02 | 0.00 0.00 | -1.32 -1.32", "O3 | 0.07 -1.95 1.86 | -0.01 0.04 -0.06 | 0.00 0.00 | -1.38 -1.38", "O4 | -2.25 -1.53 0.10 | 0.01 -0.04 0.02 | 0.00 0.00 | -1.35 -1.34", "O5 | 0.54 0.51 2.10 | -0.01 0.02 -0.01 | 0.00 0.03 | -1.38 -1.37", "Hf1 | -0.06 1.86 -2.31 | -0.06 -0.15 0.13 | 0.00 0.10 | 2.70 2.71", "Hf2 | 2.02 -0.92 -1.76 | 0.03 0.00 -0.01 | 0.00 0.03 | 2.72 2.71", "O6 | 0.47 -2.14 -0.71 | -0.01 0.03 -0.04 | 0.00 0.00 | -1.38 -1.39", "Hf3 | 1.59 2.12 0.82 | 0.05 0.04 0.04 | 0.00 0.09 | 2.72 2.67", "O7 | 0.55 3.25 -0.82 | -0.03 -0.03 0.03 | 0.00 0.01 | -1.41 -1.41", "O8 | 1.46 0.58 -3.23 | -0.03 -0.03 0.03 | 0.00 0.01 | -1.41 -1.41", "Hf4 | -3.07 -0.97 -1.75 | 0.07 0.05 0.01 | 0.00 0.01 | 2.77 2.77", "O9 | 0.99 3.27 -3.44 | -0.04 -0.04 0.05 | 0.00 0.00 | -1.40 -1.41", "O10 | -4.55 -2.03 -0.79 | -0.01 0.01 0.02 | 0.00 0.00 | -1.39 -1.41"]}, "curves_in_HSE06": {"columns": "x | Q in u½Å | the cell's energy in eV above its own minimum, of C_O–Ta_Hf(+1) | of C_O–Ta_Hf(0). Brackets mark a point that the curve leaves out, as one charge's electrons are changing their state there or before it, and a dash one that wasn't obtained.", "points": ["-0.50 | -2.48 | 2.676 | –", "-0.40 | -1.99 | 1.461 | (4.339)", "-0.29 | -1.44 | 0.637 | (3.484)", "-0.20 | -1.00 | 0.268 | (3.082)", "0.00 | 0.00 | 0.000 | (2.707)", "0.20 | 0.99 | 0.156 | 1.919", "0.40 | 1.98 | 0.497 | 1.107", "0.60 | 2.97 | 0.907 | 0.498", "0.80 | 3.96 | 1.331 | 0.128", "1.00 | 4.95 | 1.760 | 0.000", "1.21 | 5.99 | 2.272 | 0.159", "1.41 | 6.95 | 2.924 | 0.635", "1.58 | 7.83 | (3.833) | 1.441", "1.75 | 8.66 | – | 2.639"]}, "host_crystal": {"primitive_cell_Å": ["5.1136 0.0000 -0.0068", "0.0000 5.1816 0.0000", "-0.8647 0.0000 5.2237"], "supercell_matrix": [[-1, 2, -1], [1, 2, 1], [2, -1, -1]], "nearest_image_Å": 12.4, "means_over_directions_in_r²SCAN": {"optical_permittivity": 4.55, "static_permittivity": 17.6, "mean_longitudinal_optical_phonon_meV": 83}, "masses_of_one_band_and_valley_in_HSE06": {"electron": {"density_of_states": 1.6, "harmonic_mean": 1.3}, "hole": {"density_of_states": 3.1, "harmonic_mean": 2.7}}}, "notes_on_the_results": {"notes_with_values_in_HSE06_unless_they_name_another_method": ["C_O–Ta_Hf(+1) is never the lowest charge (a negative U), by at least 0.04 eV: +2 and -1 are equal at 2.66 eV from the valence band's edge, though their lowest states and its own aren't all on one kind of site.", "At the other charge's structure C_O–Ta_Hf(+1) has a lower electronic state than the one whose values are given: by 0.34 eV in HSE06 (net spin 2 μB), 0.42 eV in DD-r²SCAN (net spin 0 μB), 0.33 eV in HISS (net spin 0 μB) and 0.34 eV in r²SCAN (net spin 2 μB).", "This C_O–Ta_Hf(0) lies 0.09 eV above the lowest that was found at that charge, and so is metastable. The level between the two charges' lowest states is at 2.65 eV from the valence band's edge.", "C_O–Ta_Hf(0) is never the lowest charge (a negative U), by at least 0.03 eV: +2 and -1 are equal at 2.66 eV from the valence band's edge, though their lowest states and its own aren't all on one kind of site.", "In HSE06, DD-r²SCAN and HISS the carrier changes its orbital on the defect between the minima. The curves keep to one orbital, so barriers beyond that change are less sure.", "In DD-r²SCAN and HISS the level stops moving along the line before it reaches the valence band. An excited state, which an extended curve may follow, or other motions could still take it there, so this doesn't show that holes are captured slowly."]}, "run_times": ["HSE06 relaxation and search for lower electronic states in our DFT code, 4 runs (144 atoms): 31 to 59 s each on one H100.", "HSE06 in our DFT code: both charges' relaxations, the points of both curves, and the searches for lower electronic states (144 atoms): 322 s on one H100.", "HSE06 relaxation of the perfect supercell, and band edges in the primitive cell, in our DFT code (144 atoms): 19 s on one H200.", "HSE06 electron–phonon couplings with the band edges in our DFT code (144 atoms): 179 s on one H100.", "DD-r²SCAN in our DFT code: both charges' relaxations, the points of both curves, and the searches for lower electronic states (144 atoms): 419 s on one H100.", "DD-r²SCAN relaxation of the perfect supercell, and band edges in the primitive cell, in our DFT code (144 atoms): 17 s on one H200.", "HISS in our DFT code: both charges' relaxations, the points of both curves, and the searches for lower electronic states (144 atoms): 429 s on one H100.", "HISS relaxation of the perfect supercell, and band edges in the primitive cell, in our DFT code (144 atoms): 49 s on one H200.", "r²SCAN in our DFT code: both charges' relaxations, the points of both curves, and the searches for lower electronic states (144 atoms): 1,559 s on 32 vCPUs (AMD EPYC 9755).", "r²SCAN relaxation of the perfect supercell, and band edges in the primitive cell, in our DFT code (144 atoms): 20 s on 32 vCPUs (AMD EPYC)."]}